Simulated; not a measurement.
{"formula": "K3LiSi4", "space_group": "Pnma", "property": "band gap", "method": {"name": "HSE06, without phonons or spin–orbit coupling, but for the values that name the coupling", "program": "dft", "known_error": "In our tests on 150 semiconductors to which it gave 1 to 4 eV, HSE06 missed the measured gap by 0.3 eV on average, and was up to about 1 eV too narrow in ionic ones."}, "values": {"band_gap_eV": 2.14, "gap_type": "direct", "valence_top_at": "Γ", "conduction_bottom_at": "Γ", "least_direct_gap_eV": 2.14, "band_gap_with_spin_orbit_eV": 2.14}, "structure": {"cell": {"a": 7.636, "b": 9.715, "c": 12.281}, "sites": [["K", "4c", 0.1529, 0.25, 0.4006], ["K", "8d", 0.1559, 0.054, 0.6933], ["Li", "4a", 0, 0, 0], ["Si", "4c", 0.0124, 0.25, 0.916], ["Si", "4c", 0.1387, 0.25, 0.0982], ["Si", "8d", 0.2162, 0.6285, 0.4507]], "relaxed_in": "r²SCAN", "starting_structure": "a calculated one from the Materials Project"}, "ground_state": {"method": "r²SCAN", "program": "dft", "energy_above_hull_meV_per_atom": 4, "band_gap_eV": 1.94, "magnetic_order": "none"}, "notes_on_the_results": {"notes": ["Spin–orbit coupling doesn't change the gap in r²SCAN on this structure, and so is taken not to change HSE06's."]}, "run_times": {"this_property": ["HSE06 single point with band energies (32 atoms, 12 k-points, bands at 9 k-points): 48 s on 32 vCPUs (AMD EPYC).", "r²SCAN+SOC single point with band energies (32 atoms, 12 k-points, with a search for the band edges over many further k-points): 41 s on 16 vCPUs (AMD EPYC).", "Together these used 37 vCPU-minutes.", "Of these, the runs added for a study of the band edges with spin–orbit coupling (methods run: r²SCAN+SOC) used 11 vCPU-minutes.", "A calculation may also rest on runs that weren't added for it."]}}